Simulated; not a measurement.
{"formula": "Na2BeSnCl6", "space_group": "R3", "property": "spin–orbit splittings at the band edges", "method": {"name": "r²SCAN with spin–orbit coupling", "program": "dft", "known_error": "In our tests on 11 semiconductors with no atom heavier than tellurium, r²SCAN's split-off energies were typically 5% under the measured ones (in Carrier and Wei, arXiv:cond-mat/0403409), while its gaps are usually too narrow, and its spin splittings have had only one test against measurement (Sakano et al., arXiv:1205.3005)."}, "notes": ["The bands, and so the gap, were made self-consistent with spin–orbit coupling, with no atom moved.", "Coordinates of k are in the reciprocal axes of the conventional cell.", "The remaining notes are on the crystal's structure and ground state.", "The gap of a halide in r²SCAN+rVV10 is typically 25 to 35% too narrow, by our tests."], "structure": {"cell": {"a": 6.632, "c": 19.976}, "sites": [["Na", "3a", 0, 0, 0], ["Na", "3a", 0, 0, 0.4955], ["Be", "3a", 0, 0, 0.2539], ["Sn", "3a", 0, 0, 0.8095], ["Cl", "9b", 0.0085, 0.6757, 0.4114], ["Cl", "9b", 0.0353, 0.3075, 0.254]], "relaxed_in": "r²SCAN+rVV10", "starting_structure": "a calculated one from the Alexandria database"}, "values": {"r²SCAN_gap_without_the_coupling_eV": 4.38, "r²SCAN_gap_with_the_coupling_eV": 4.29, "valence_top_at": "near k = (0, 0.31, 1.4)", "conduction_bottom_at": "near k = (0.42, 0.11, 0.37)", "valence_spin_splitting_meV": 3, "conduction_spin_splitting_meV": 50, "conduction_spin_splitting_coefficient_α_eV_Å": 0.25}, "ground_state": {"method": "r²SCAN+rVV10", "program": "dft", "energy_above_hull_meV_per_atom": 71, "magnetic_order": "none"}, "notes_on_the_results": {"notes": ["Without the coupling, the conduction edge at the zone-boundary point k = (0.5, 0, 0.5) has three levels within 576 meV. With it, the second pair of levels there lies 374 meV higher than the first, and the third 691 meV higher. The closest fit to one threefold level has a split-off energy of 328 meV. That doesn't count as a value, since levels so far apart may be unrelated, and fit by chance.", "Without the coupling, the valence edge isn't a threefold level that lies clear of the other bands, so it gets no split-off energy.", "Spins at the valence edge: the band's two branches lie 2.8 meV apart. The edge is a valley away from the k-points at which time reversal makes them meet, so it has no linear coefficient.", "Spins at the conduction edge: the band's two branches lie 50 meV apart. The edge lies 0.117 Å⁻¹ from the zone-boundary point k = (0.5, 0, 0.5), where time reversal makes them meet, and 16 meV lower than the band there. Near that point they part by 2αk, with a linear coefficient α of 0.25 eV Å roughly along [1 −3 1], 0.09 roughly along [3 3 1], and next to nothing at right angles to both. The spins keep mostly to one axis, along [1 0 −1]. Their component along it makes up 91% of their squared length, with each direction of k weighted by its splitting squared. The points that are equivalent to it, or nearly, have other axes, and over them all the share is 82%. Rashba's pattern makes up 33% of the spins' squared length, with the same weights."]}, "run_times": {"this_property": ["r²SCAN single point, 2 runs (10 atoms): 9 s (50 k-points) and 17 s (196 k-points) on 4 vCPUs (Intel Xeon).", "r²SCAN single point with band energies, 3 runs (10 atoms, 50 k-points): from 17 s (bands at 30 k-points) to 24 s (bands at 65 k-points) on 4 vCPUs (Intel Xeon), summing to 60 s.", "r²SCAN+SOC single point with band energies (10 atoms, 50 k-points, with a search for the band edges over many further k-points): 41 s on 16 vCPUs (Intel Xeon).", "Together these used 17 vCPU-minutes."]}}